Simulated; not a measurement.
{"property": "adsorption energy beyond DFT", "adsorbate": "SiMe3(NMe2)", "adsorbate_name": "(dimethylamino)trimethylsilane", "adsorbate_formula": "C5H15NSi", "surface": "TiN(111), with a full layer of O in the places of the next N, and H on one O in three", "series": ["Adsorption of trimethylsilyl compounds, Me3SiX, on TiN(111), with a full layer of O in the places of the next N, and H on one O in three, changing the group X", "Adsorption of SiMe3(NMe2) on the metals, nitrides and oxides that meet in selective deposition, changing the surface", "Adsorption of SiMe3(NMe2) on TiN(111), changing how the surface is ended"], "definition": "The energy of the slab with one adsorbate, less those of the relaxed clean slab and the free adsorbate, so that a negative one means binding. It has no zero-point, thermal or spin–orbit term.", "slab": "The slab was cut from the bulk crystal, with 7 atomic layers, of which 4 are Ti. The lowest 3 are held at the bulk's places. A held layer of O covers its back. Its cell has 48 Ti, 36 N, 24 O and 4 H, and one adsorbate on one side, which is 1.08 per nm².", "structures": "A value beyond DFT is from single points on r²SCAN+rVV10's lattice and structures, and not at its own minimum. The structure with the adsorbate is the lowest found in which it stays whole, from poses that learned potentials proposed. No atom of it is within bonding distance of the surface. It accepts 1 hydrogen bond.", "methods": {"RPA": "Exact exchange and the RPA's correlation on PBEsol's orbitals, with PAW, cutoffs of 570 eV for the orbitals and 200 eV for the response, and the DFT code's own corrections for that cutoff and for the mesh. It takes the whole slab, without spin, in a cell 28 Å high, with a shifted 2×2 mesh, and the free adsorbate in a box. The slab has Fermi–Dirac smearing of 0.1 eV.", "the functionals": "Plane-wave PAW DFT, with a dipole correction and Gaussian smearing of 0.2 eV, extrapolated to none. r²SCAN+rVV10 relaxed the slabs at a cutoff of 570 eV with a shifted 2×2 mesh, and their energies are single points with a shifted 3×3 mesh. rev-vdW-DF2 and vdW-DF2 each relaxed the lowest structure and its references again, with no search of its own (so a looser form may be lower in it) and with the slab scaled to its own lattice, at 510 eV (570 for vdW-DF2). The free adsorbate is in a box, at Γ with 0.01 eV of smearing, relaxed from a conformer that the learned potential OrbMol chose. The DFT code's cutoffs are the middle of a smooth edge, and its single points have its search for lower electronic states. The slab's runs have no spin."}, "known_errors": {"beyond DFT": "This sort of face and adsorbate is unchecked against measurements. In tests of convergence alone, a finer mesh or a higher response cutoff moved the RPA by 0.01 eV (1%) on average.", "the functionals": "This sort of face wasn't checked against measurements. On others r²SCAN+rVV10 mostly bound small adsorbates too strongly, with mean errors of 23% for atoms, radicals and CO on bare metals, 31% for other molecules there and 41% on bare conducting compounds. Against the RPA on its own structures, on Cu, Ru, Mo and TiN, r²SCAN+rVV10 bound molecules more strongly by 0.42 eV on average (44%, in 38 cases), and atoms and radicals by 0.45 eV (12%, in 17). rev-vdW-DF2 did so by 21% and 13%. In 70 random cases, two searches that were at least as thorough as this one differed by over 0.05 eV in five (by up to 1.2 eV, or about 50%), and in a sixth only one of them found a minimum with the molecule whole. So a lower structure is missed in a few per cent or more. In 25 cases, 1.3 to 2 times the area moved the energy by 0.02 eV on average (1%), and 0.19 at most. On ten metallic faces two more held layers moved CO's and O's energies by 0.06 eV on average (2%), and by 0.13 at most."}, "notes": ["The full, ordered layer is an idealised ending."], "adsorption_energy_eV": {"RPA": -1.01, "r²SCAN+rVV10": -1.21, "rev-vdW-DF2": -1.12, "vdW-DF2": -1.01}, "agreement": "All the methods agree on the sign.", "structure": {"about": "In Å, from the slab's nearest atom, with z along the outward normal.", "cell_ang": [[10.347, 0.0, 0.0], [-5.174, 8.961, 0.0], [0.0, 0.0, 31.0]], "adsorbate": ["Si 0.01 1.52 2.31", "C 0.02 1.23 4.16", "H 0.91 0.70 4.49", "H 0.01 2.19 4.69", "H -0.85 0.67 4.50", "C 1.55 2.44 1.82", "H 1.40 3.51 2.03", "H 1.75 2.32 0.75", "H 2.42 2.11 2.37", "C -1.55 2.42 1.83", "H -1.81 2.21 0.79", "H -1.40 3.49 1.96", "H -2.40 2.12 2.46", "C -1.19 -0.88 1.73", "N 0.01 -0.07 1.49", "C 1.23 -0.86 1.71", "H -2.08 -0.31 1.49", "H -1.24 -1.23 2.77", "H -1.17 -1.75 1.07", "H 2.11 -0.28 1.42", "H 1.20 -1.75 1.09", "H 1.33 -1.17 2.76"], "nearest_atoms_of_the_slab": ["H 0.00 0.00 0.00", "O -2.59 1.38 -1.16", "O 2.57 1.38 -1.16", "H 2.57 4.34 -0.08", "H -2.59 4.32 -0.08", "O -0.01 -0.10 -1.07", "O 2.58 -1.60 -1.16", "O -2.60 -1.60 -1.16", "O -0.01 2.87 -1.15", "O -0.01 -3.09 -1.14", "O 2.58 4.36 -1.04", "O -2.59 4.36 -1.04", "Ti -1.69 2.81 -2.20", "Ti 0.88 1.43 -2.18", "Ti 0.88 -1.64 -2.17", "H 5.16 -0.12 -0.09", "Ti 3.48 2.81 -2.18", "Ti -1.69 -3.03 -2.17", "Ti -1.78 -0.11 -2.17", "Ti 0.77 4.37 -2.18", "Ti 3.36 -0.11 -2.19"]}, "run_times": ["the RPA on PBEsol's orbitals, in the DFT code, 2 runs (112 to 134 atoms): 222 to 232 s each on one H200.", "the RPA on PBEsol's orbitals, for the free adsorbate, in the DFT code (22 atoms): 42 s on one H200."]}